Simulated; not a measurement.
{"formula": "LiAgZrF6", "space_group": "P-31c", "property": "Bader charges", "method": {"name": "r²SCAN, with Bader's analysis of the density", "program": "our DFT code", "known_error": "In our tests on over 100 crystals, our DFT code's and VASP's mean charges of an element differed by 0.01 e in the median, and by about 0.3 e at most, in perchlorates, where our DFT code's match a calculation with all the electrons."}, "notes": ["A Bader charge is not an oxidation state: in a salt it's usually smaller, and in an alloy it also counts how the atoms share the space.", "Our own script averages the atoms' charges, and gives any maximum of the density on a bond between two like atoms of a non-metal or metalloid to those atoms.", "The remaining notes are on the crystal's structure and ground state.", "r²SCAN puts Cu's and Ag's filled d levels too high, so such a compound's gap is typically 1 to 2 eV too narrow, and can close."], "structure": {"cell": {"a": 5.375, "c": 10.222}, "sites": [["Li", "2c", "1/3", "2/3", 0.25], ["Ag", "2b", 0, 0, 0], ["Zr", "2d", "2/3", "1/3", 0.25], ["F", "12i", 0.0018, 0.3712, 0.6426]], "relaxed_in": "r²SCAN", "starting_structure": "a calculated one from the Alexandria database"}, "values": {"mean_charges_e": {"Li": 0.92, "Ag": 0.84, "Zr": 2.86, "F": -0.77}, "mean_basin_volumes_Å3": {"Li": 3.0, "Ag": 20.3, "Zr": 9.9, "F": 15.7}}, "ground_state": {"method": "r²SCAN", "program": "our DFT code", "energy_above_hull_meV_per_atom": 57, "magnetic_order": "none"}, "run_times": {"this_property": ["Our DFT code, r²SCAN single point with Bader charges (18 atoms, 196 k-points): 23 s on 4 vCPUs (Intel Xeon)."]}}